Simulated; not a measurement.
{"material": "amorphous SiO₂/largely crystalline HfO₂ with an oxide layer of Mg", "family": "dipole layers between amorphous silica and largely crystalline hafnia", "design": {"dopant": "Mg", "codopant": null, "share": 50}, "added_cations_1e14_per_cm2": {"Mg": 7.26}, "method": "Learned potentials made this structure. NEP89 quenched the two films, and PET-MAD relaxed them, and then, with every mass set to 25 u, melted the middle of the stack at 5000 K, held it at 3200 K for 4.5 ps, cooled it to 1400 K in 9 ps and then to 100 K, and relaxed it. r²SCAN at 500 eV (PAW, Γ point, dipole correction) then relaxed it for up to 12 steps, towards 0.12 eV/Å. Atoms tagged 0 stayed where the potentials put them, and those tagged 2 moved as one body. A threshold shift is the vacuum step of a blank, which is the same stack with a layer of HfO₂, less this stack's.", "check_against_measurements": "This method missed its check: for six elements, differences between mean shifts were 0.32 V off, where 0.25 was allowed and predicting no change gives 0.44. That supports a large change's direction, and not its size. The other quantities are unchecked.", "limits": "There is no silicon channel, gate metal or fixed charge, and the layer was put at the interface by hand. The potentials have no explicit long-range electrostatics. PET-MAD's energies favour large dipoles more than r²SCAN's do, so it probably exaggerates differences between layers. The slab's free faces can set its gap.", "note": "This is one small glass. Its step scatters by about 0.8 V from glass to glass, so only the mean of many is a prediction. A state's shares are as the DFT code divides it among the atoms, and another division would give other shares.", "caution": "Some of these results are doubtful; see the notes after them.", "zero_of_the_shifts": "The blank only adds HfO₂ to HfO₂, which should shift nothing, yet its vacuum step lies 0.26 ± 0.05 V from that of the stack with no layer, for an unknown cause. So the zero of these shifts is unsure by about that much, and those from the blank were mostly more negative than the measured ones.", "threshold_shift_of_all_cells_V": {"mean": -0.404, "standard_error": 0.085, "cells": 128, "mean_from_the_stack_with_no_layer": -0.139}, "r2SCAN": {"vacuum_step_hafnia_less_silica_eV": -1.578, "slab_gap_eV": 3.325, "highest_filled_state_shares": {"Si": 0.04, "O": 0.94, "Hf": 0.01, "Mg": 0.01}, "lowest_empty_state_shares": {"Si": 0.0, "O": 0.4, "Hf": 0.6, "Mg": 0.0}, "threshold_shift_V": 0.05, "largest_force_left_eV_per_angstrom": 0.064, "dopants": {"Mg": {"effective_coordination_number": 4.12, "oxygen_bond_angstrom": 2.032, "share_of_its_oxygens_on_Si": 0.73, "share_of_its_oxygens_on_Hf": 0.42}}, "Si_O_Si_bridges": 38, "oxygens_on_one_Si": 20, "O_O_bonds": 0}, "structure_from_the_learned_potentials": {"cell_angstrom": [10.5, 10.5, 28.0], "elements": "Si O O O O O O O O O Si O Si O O Si Si Si O O O O Si O O O O O Si O O Si O O O Si Si O O O O O O O O Si O Si O O Si Si Si O Si Si Si Si O O Si O O Si O O O Si O O Si O O O Hf Hf Hf O O Hf Hf O O O O Hf O O O Hf O O Hf O O O Hf O O Hf Hf Hf O Hf O O O O Hf O Hf O O O Hf Hf O O O O Hf O Hf O Hf O O O O Hf O O O O O O O Hf O O O O Hf Hf O Mg Mg Mg Mg O O Mg O Mg Mg O Mg O O O", "tags": "1011111110001011000010010010010011111100010010001011111110001100110001112112111111112222111212121212212112212222211121222121221212221121112112221111111111111111", "positions_angstrom": [[6.884, 4.484, 11.347], [1.604, 3.578, 8.527], [0.258, 2.969, 10.761], [8.888, 2.223, 12.343], [7.366, 5.891, 11.964], [8.159, 9.624, 9.618], [2.128, 7.109, 14.808], [5.849, 4.707, 10.098], [5.311, 9.016, 10.585], [5.848, 6.997, 8.89], [1.526, 3.075, 6.994], [8.261, 9.441, 5.263], [9.199, 2.624, 10.834], [1.726, 1.472, 6.929], [8.83, 8.152, 11.687], [1.955, 8.633, 15.322], [8.939, 3.014, 5.909], [4.393, 4.19, 6.936], [9.164, 0.213, 7.386], [5.529, 4.785, 5.878], [4.616, 1.098, 13.31], [5.599, 0.946, 6.092], [9.341, 0.075, 5.768], [6.243, 2.992, 15.407], [7.541, 5.536, 7.447], [2.897, 3.779, 6.331], [6.109, 5.775, 15.5], [0.413, 10.182, 5.507], [8.28, 0.438, 8.707], [2.902, 9.373, 9.999], [4.138, 5.215, 8.169], [7.196, 8.347, 5.895], [4.423, 1.08, 10.255], [2.077, 7.98, 12.377], [8.947, 1.573, 9.639], [9.258, 1.233, 13.602], [1.5, 9.877, 9.351], [0.38, 9.07, 15.301], [1.435, 9.415, 7.747], [3.192, 10.084, 5.858], [8.231, 4.339, 5.206], [9.963, 2.157, 14.808], [5.116, 2.912, 7.632], [6.744, 0.899, 8.421], [8.604, 7.065, 9.494], [7.1, 5.345, 5.888], [7.702, 2.66, 6.933], [7.386, 6.855, 8.391], [1.532, 1.035, 9.618], [7.171, 6.848, 5.208], [1.566, 2.667, 9.895], [4.854, 5.786, 9.462], [4.226, 0.289, 14.658], [8.306, 3.972, 10.646], [4.442, 10.093, 9.736], [9.196, 8.528, 10.173], [1.594, 6.765, 13.272], [1.708, 10.411, 6.49], [7.702, 8.119, 7.425], [9.097, 1.572, 5.117], [6.752, 4.379, 15.985], [2.726, 3.513, 10.825], [4.488, 10.1, 8.087], [6.295, 1.896, 7.23], [0.199, 9.079, 9.936], [10.0, 10.442, 13.139], [5.653, 8.899, 5.913], [4.717, 10.113, 6.478], [10.487, 3.394, 6.42], [6.084, 3.353, 12.206], [2.293, 5.192, 11.156], [3.644, 6.131, 10.536], [4.71, 5.973, 22.882], [1.128, 6.029, 19.229], [5.141, 6.321, 17.539], [6.148, 9.476, 21.356], [10.136, 2.25, 16.73], [5.873, 4.232, 17.455], [9.734, 7.587, 17.436], [7.828, 0.648, 18.733], [2.373, 7.585, 18.736], [5.507, 9.834, 15.208], [6.35, 2.361, 19.187], [6.332, 6.006, 19.215], [2.268, 5.975, 22.831], [0.898, 2.475, 21.35], [9.96, 9.474, 22.882], [5.034, 0.726, 21.064], [2.051, 8.562, 16.984], [5.086, 2.141, 17.303], [9.061, 9.51, 18.971], [10.282, 7.725, 21.068], [5.285, 9.338, 17.499], [5.035, 7.724, 21.069], [6.82, 7.846, 17.301], [10.284, 4.226, 21.066], [10.486, 9.439, 17.325], [2.268, 2.475, 22.824], [4.598, 7.767, 16.214], [8.814, 4.223, 22.459], [6.151, 2.474, 21.361], [7.586, 4.167, 18.786], [9.96, 5.974, 22.882], [8.123, 7.657, 18.813], [4.108, 0.325, 18.197], [5.034, 4.223, 21.068], [2.31, 0.722, 20.869], [8.796, 2.511, 18.346], [0.899, 5.975, 21.356], [2.268, 9.478, 22.829], [3.562, 4.222, 22.456], [7.519, 2.477, 22.838], [7.562, 4.22, 20.875], [9.044, 0.354, 16.836], [1.984, 4.224, 18.636], [6.017, 7.751, 14.692], [7.562, 0.73, 20.875], [1.078, 2.478, 19.3], [7.561, 7.724, 20.874], [4.709, 9.474, 22.88], [3.562, 0.723, 22.454], [8.841, 5.707, 18.895], [6.148, 5.973, 21.358], [3.272, 5.706, 17.923], [3.563, 7.723, 22.458], [7.518, 9.478, 22.829], [6.468, 9.533, 19.231], [2.312, 4.226, 20.87], [1.326, 9.483, 19.153], [8.813, 7.724, 22.458], [9.962, 2.473, 22.879], [10.282, 0.724, 21.064], [5.299, 7.734, 12.924], [0.601, 4.07, 17.158], [4.709, 2.472, 22.883], [3.39, 2.783, 18.23], [4.041, 1.426, 15.8], [2.301, 0.92, 18.755], [7.519, 5.976, 22.831], [1.058, 0.876, 17.175], [8.263, 4.488, 16.558], [2.311, 7.724, 20.874], [0.899, 9.475, 21.354], [8.814, 0.724, 22.459], [10.467, 6.654, 13.313], [6.336, 2.114, 13.671], [3.775, 8.115, 11.594], [9.565, 6.065, 11.614], [7.569, 10.239, 15.524], [7.83, 8.476, 14.588], [2.959, 9.754, 14.686], [9.648, 8.583, 13.597], [2.393, 5.375, 12.777], [4.403, 2.31, 11.632], [9.879, 5.649, 17.206], [7.749, 0.974, 14.145], [6.748, 7.858, 11.6], [6.512, 0.591, 17.167], [0.862, 5.64, 10.673], [4.301, 7.952, 18.671]]}, "structure_after_r2SCAN": {"cell_angstrom": [10.5, 10.5, 28.0], "elements": "Si O O O O O O O O O Si O Si O O Si Si Si O O O O Si O O O O O Si O O Si O O O Si Si O O O O O O O O Si O Si O O Si Si Si O Si Si Si Si O O Si O O Si O O O Si O O Si O O O Hf Hf Hf O O Hf Hf O O O O Hf O O O Hf O O Hf O O O Hf O O Hf Hf Hf O Hf O O O O Hf O Hf O O O Hf Hf O O O O Hf O Hf O Hf O O O O Hf O O O O O O O Hf O O O O Hf Hf O Mg Mg Mg Mg O O Mg O Mg Mg O Mg O O O", "tags": "1011111110001011000010010010010011111100010010001011111110001100110001112112111111112222111212121212212112212222211121222121221212221121112112221111111111111111", "positions_angstrom": [[6.854, 4.456, 11.349], [1.604, 3.578, 8.527], [0.239, 2.986, 10.755], [8.904, 2.199, 12.36], [7.357, 5.864, 11.954], [8.15, 9.615, 9.61], [2.091, 7.036, 14.804], [5.821, 4.702, 10.106], [5.291, 9.005, 10.593], [5.848, 6.997, 8.89], [1.526, 3.075, 6.994], [8.261, 9.441, 5.263], [9.189, 2.602, 10.844], [1.726, 1.472, 6.929], [8.812, 8.142, 11.68], [1.927, 8.551, 15.341], [8.939, 3.014, 5.909], [4.393, 4.19, 6.936], [9.164, 0.213, 7.386], [5.529, 4.785, 5.878], [4.597, 1.02, 13.33], [5.599, 0.946, 6.092], [9.341, 0.075, 5.768], [6.221, 2.897, 15.412], [7.541, 5.536, 7.447], [2.897, 3.779, 6.331], [6.116, 5.685, 15.508], [0.413, 10.182, 5.507], [8.28, 0.438, 8.707], [2.886, 9.376, 10.002], [4.138, 5.215, 8.169], [7.196, 8.347, 5.895], [4.416, 1.073, 10.256], [2.058, 7.973, 12.396], [8.961, 1.549, 9.652], [9.254, 1.188, 13.611], [1.486, 9.879, 9.348], [0.35, 8.992, 15.323], [1.435, 9.415, 7.747], [3.192, 10.084, 5.858], [8.231, 4.339, 5.206], [9.942, 2.086, 14.842], [5.116, 2.912, 7.632], [6.744, 0.899, 8.421], [8.613, 7.056, 9.485], [7.1, 5.345, 5.888], [7.702, 2.66, 6.933], [7.386, 6.855, 8.391], [1.508, 1.037, 9.619], [7.171, 6.848, 5.208], [1.546, 2.668, 9.892], [4.848, 5.789, 9.458], [4.207, 0.204, 14.676], [8.258, 3.917, 10.645], [4.429, 10.086, 9.736], [9.186, 8.524, 10.168], [1.569, 6.736, 13.256], [1.708, 10.411, 6.49], [7.702, 8.119, 7.425], [9.097, 1.572, 5.117], [6.733, 4.279, 15.999], [2.705, 3.506, 10.825], [4.488, 10.1, 8.087], [6.295, 1.896, 7.23], [0.19, 9.076, 9.938], [10.008, 10.402, 13.148], [5.653, 8.899, 5.913], [4.717, 10.113, 6.478], [10.487, 3.394, 6.42], [6.052, 3.329, 12.217], [2.283, 5.187, 11.132], [3.628, 6.127, 10.526], [4.72, 5.865, 22.9], [1.126, 5.922, 19.25], [5.132, 6.222, 17.552], [6.159, 9.368, 21.373], [10.134, 2.138, 16.764], [5.861, 4.138, 17.464], [9.716, 7.479, 17.45], [7.816, 0.543, 18.744], [2.374, 7.48, 18.756], [5.484, 9.738, 15.213], [6.346, 2.261, 19.203], [6.336, 5.908, 19.228], [2.278, 5.867, 22.848], [0.908, 2.368, 21.368], [9.97, 9.367, 22.9], [5.044, 0.618, 21.082], [2.025, 8.452, 17.003], [5.073, 2.039, 17.325], [9.048, 9.402, 18.988], [10.293, 7.618, 21.085], [5.274, 9.239, 17.516], [5.045, 7.616, 21.086], [6.808, 7.754, 17.321], [10.294, 4.118, 21.084], [10.468, 9.335, 17.354], [2.278, 2.368, 22.841], [4.586, 7.663, 16.229], [8.824, 4.116, 22.477], [6.161, 2.367, 21.378], [7.588, 4.061, 18.796], [9.97, 5.867, 22.899], [8.111, 7.545, 18.826], [4.105, 0.227, 18.222], [5.044, 4.116, 21.085], [2.32, 0.615, 20.886], [8.793, 2.402, 18.379], [0.909, 5.868, 21.374], [2.278, 9.371, 22.846], [3.572, 4.115, 22.474], [7.529, 2.37, 22.856], [7.572, 4.113, 20.893], [9.026, 0.26, 16.863], [1.975, 4.122, 18.648], [5.993, 7.661, 14.692], [7.572, 0.622, 20.893], [1.073, 2.375, 19.318], [7.571, 7.617, 20.892], [4.719, 9.366, 22.897], [3.572, 0.615, 22.471], [8.84, 5.595, 18.911], [6.158, 5.866, 21.375], [3.274, 5.604, 17.958], [3.573, 7.616, 22.475], [7.529, 9.37, 22.846], [6.454, 9.438, 19.248], [2.322, 4.119, 20.887], [1.32, 9.374, 19.173], [8.823, 7.616, 22.476], [9.972, 2.366, 22.897], [10.293, 0.616, 21.082], [5.269, 7.677, 12.929], [0.593, 3.959, 17.18], [4.719, 2.364, 22.9], [3.374, 2.674, 18.249], [4.029, 1.33, 15.828], [2.298, 0.82, 18.773], [7.529, 5.868, 22.848], [1.052, 0.762, 17.2], [8.24, 4.376, 16.588], [2.321, 7.617, 20.891], [0.909, 9.367, 21.372], [8.824, 0.617, 22.476], [10.446, 6.619, 13.284], [6.319, 2.048, 13.66], [3.754, 8.113, 11.597], [9.544, 6.052, 11.584], [7.548, 10.167, 15.513], [7.795, 8.404, 14.562], [2.929, 9.682, 14.723], [9.631, 8.546, 13.587], [2.374, 5.358, 12.754], [4.361, 2.277, 11.658], [9.861, 5.537, 17.207], [7.739, 0.901, 14.128], [6.734, 7.86, 11.624], [6.498, 0.492, 17.174], [0.852, 5.642, 10.652], [4.294, 7.848, 18.687]]}, "notes_on_the_results": {"known_limit": "The melt's height was fixed by an assumed volume for each oxide, mostly near its crystal's, so the added thickness largely repeats that input, and says little about which volumes suit a glass. Also, the blank's own HfO₂ opens about two Si–O–Si bridges a cell, and leaves about four more oxygens on one Si, so a gain in bridges against the blank needn't mean that a layer makes any. "}, "run_times": ["melt and quench of 2 cells with the learned potential PET-MAD, 64 runs (160 atoms): 1,959 to 4,689 s each on 4 vCPUs (AMD EPYC, Intel Xeon).", "r²SCAN relaxation, 128 runs (160 atoms): 95 to 532 s each on 16 vCPUs (AMD EPYC, Intel Xeon).", "HSE06 single point, 4 runs (160 atoms): 400 to 609 s each on 16 vCPUs (AMD EPYC, Intel Xeon)."]}